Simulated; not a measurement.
{"formula": "NaPO3", "space_group": "P-1", "property": "dielectric response", "method": {"name": "r²SCAN perturbation theory, at 0 K", "program": "dft", "known_error": "In our tests against measurements, in r²SCAN, electronic permittivities of main-group and closed-shell compounds were typically 4% too high (65 crystals), and static ones under 20 were 4% off (85, mostly measured at room temperature)."}, "notes": ["The indices and the reflectance, at normal incidence, hold well below the gap and above the vibrations, and the polarisability is by Clausius and Mossotti's relation. A single permittivity is a mean over directions, and the single index and the reflectance follow from the mean electronic permittivity. The principal indices are listed lowest first, and the birefringence is their spread.", "Tensors have x along a and y in the plane of a and b, and a Born tensor is that of the atom at its site's listed position, with a row for each direction of the field. An element's sites are numbered in the structure's order.", "The listed frequencies are harmonic, at Γ and transverse, with each degenerate set given once. Stability away from Γ wasn't calculated.", "The remaining notes are on the crystal's structure and ground state.", "The gap in r²SCAN is typically 20 to 30% too narrow, by our tests."], "structure": {"cell": {"a": 7.017, "b": 7.066, "c": 7.832, "alpha": 93.61, "beta": 103.12, "gamma": 90.01}, "sites": [["Na", "2i", 0.0551, 0.2516, 0.2799], ["Na", "2i", 0.256, 0.4769, 0.0148], ["Na", "2i", 0.4215, 0.7434, 0.7017], ["P", "2i", 0.0405, 0.7369, 0.3187], ["P", "2i", 0.2806, 0.9461, 0.1162], ["P", "2i", 0.3792, 0.2644, 0.6784], ["O", "2i", 0.0431, 0.5623, 0.2016], ["O", "2i", 0.1271, 0.7334, 0.5099], ["O", "2i", 0.132, 0.9133, 0.2424], ["O", "2i", 0.1772, 0.1839, 0.7105], ["O", "2i", 0.2424, 0.8062, 0.962], ["O", "2i", 0.2755, 0.1541, 0.0956], ["O", "2i", 0.3658, 0.2694, 0.4873], ["O", "2i", 0.4415, 0.4381, 0.7968], ["O", "2i", 0.4893, 0.9124, 0.247]], "relaxed_in": "r²SCAN", "starting_structure": "a calculated one from the Materials Project"}, "values": {"static_permittivity": 5.14, "electronic_permittivity": 2.3, "ionic_permittivity": 2.84, "refractive_index": 1.51, "principal_refractive_indices": [1.5, 1.514, 1.531], "birefringence": 0.032, "reflectance_below_the_gap": 0.042, "electronic_polarisability_Å3_per_formula_unit": 4.53, "static_permittivity_tensor": [[5.8, 0, -0.07], [0, 4.84, -0.15], [-0.07, -0.15, 4.76]], "electronic_permittivity_tensor": [[2.34, 0, 0], [0, 2.26, -0.02], [0, -0.02, 2.28]], "born_charges_e": [{"site": "Na1", "mean": 1.11, "tensor": [[1.01, -0.04, 0.01], [-0.08, 1.15, 0.06], [0.07, 0.06, 1.18]]}, {"site": "Na2", "mean": 1.12, "tensor": [[1.03, 0, 0], [0, 1.21, 0.14], [0, 0.1, 1.11]]}, {"site": "Na3", "mean": 1.13, "tensor": [[1.07, 0.04, -0.01], [0.08, 1.16, 0.06], [-0.06, 0.05, 1.16]]}, {"site": "P1", "mean": 3.32, "tensor": [[3.87, 0.16, -0.1], [0.11, 2.98, -0.07], [-0.15, -0.3, 3.11]]}, {"site": "P2", "mean": 3.35, "tensor": [[3.74, -0.01, 0.02], [0.01, 3.05, -0.57], [-0.01, -0.01, 3.27]]}, {"site": "P3", "mean": 3.3, "tensor": [[3.89, -0.16, 0.09], [-0.14, 2.95, -0.01], [0.17, -0.31, 3.08]]}, {"site": "O1", "mean": -1.37, "tensor": [[-1.2, 0.09, 0.12], [0.07, -1.6, -0.42], [0.06, -0.25, -1.32]]}, {"site": "O2", "mean": -1.37, "tensor": [[-1.21, -0.01, -0.15], [0, -1.02, 0.11], [-0.11, 0.06, -1.87]]}, {"site": "O3", "mean": -1.72, "tensor": [[-2.11, -0.89, 0.97], [-0.66, -1.61, 0.56], [0.74, 0.5, -1.45]]}, {"site": "O4", "mean": -1.72, "tensor": [[-3.33, -0.01, 0.02], [0.01, -0.92, 0.05], [0.01, 0.06, -0.92]]}, {"site": "O5", "mean": -1.34, "tensor": [[-1.12, 0, -0.01], [-0.01, -1.26, -0.15], [-0.01, -0.45, -1.64]]}, {"site": "O6", "mean": -1.39, "tensor": [[-1.13, 0, 0], [0, -1.94, 0.1], [0, 0.19, -1.12]]}, {"site": "O7", "mean": -1.33, "tensor": [[-1.21, 0.02, 0.14], [0, -0.98, 0.04], [0.09, 0.03, -1.8]]}, {"site": "O8", "mean": -1.37, "tensor": [[-1.21, -0.09, -0.12], [-0.07, -1.59, -0.44], [-0.06, -0.25, -1.32]]}, {"site": "O9", "mean": -1.71, "tensor": [[-2.09, 0.91, -0.99], [0.66, -1.59, 0.55], [-0.74, 0.51, -1.46]]}], "infrared_active_frequencies_cm-1": [70, 113, 120, 122, 145, 159, 172, 177, 193, 206, 207, 224, 227, 234, 241, 255, 273, 305, 321, 332, 384, 389, 418, 460, 465, 503, 508, 532, 534, 588, 690, 714, 735, 857, 1026, 1056, 1087, 1090, 1154, 1256, 1274, 1293], "permittivity_that_each_adds": [0.02, 0.09, 0.21, 0.07, 0.01, 0.1, 0.2, 0.02, 0.08, 0.16, 0.09, 0.03, 0.1, 0.03, 0.28, 0.08, 0.03, 0.01, 0.0, 0.01, 0.01, 0.03, 0.01, 0.46, 0.06, 0.04, 0.04, 0.03, 0.02, 0.03, 0.03, 0.02, 0.0, 0.22, 0.1, 0.01, 0.03, 0.0, 0.02, 0.0, 0.07, 0.01], "other_optical_frequencies_cm-1": [58, 82, 83, 94, 116, 127, 135, 137, 150, 167, 169, 183, 194, 212, 217, 227, 240, 244, 253, 283, 291, 318, 331, 387, 391, 420, 468, 472, 504, 519, 528, 540, 597, 689, 730, 739, 856, 1031, 1060, 1089, 1094, 1156, 1259, 1266, 1288], "highest_polar_longitudinal_frequency_cm-1": 1345}, "measured": ["Measured on NaPO3 (amorphous): refractive index 1.482 (at 589 nm).", "Measured on NaPO3 (phase not stated): refractive index 1.478 (at 589 nm, soluble form, single index listed)."], "ground_state": {"method": "r²SCAN", "program": "dft", "energy_above_hull_meV_per_atom": 0, "magnetic_order": "none"}, "notes_on_the_results": {"notes": ["Of the 2.84 that the ions add to the mean permittivity, 0.46 comes from the vibration at 460 cm⁻¹ (kinetic energy 55% O and 44% P) and 0.28 from that at 241 cm⁻¹ (73% Na and 23% O). The lowest vibration that adds 0.1 or more is at 120 cm⁻¹ (55% O, 33% Na and 12% P), and adds 0.21. The polar vibrations' mean frequency, weighted by what each adds and taken over inverse squares, is 218 cm⁻¹. That leaves out those under 113 cm⁻¹, which together add only 0.02.", "The lowest optical vibration's kinetic energy is 71% O and 22% P, and the highest one's 55% O and 45% P.", "The structure's symmetry forbids piezoelectricity."]}, "run_times": {"this_property": ["r²SCAN DFPT Γ-point phonons, permittivity and Born charges with their ground state (30 atoms, 24 k-points, further k-points of its own for the field's response): 53 s on 16 vCPUs (AMD EPYC)."]}}